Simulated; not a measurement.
{"formula": "SrMn(SO4)2", "space_group": "R-3", "property": "surface energy and band edges", "of": {"face": "(2 -1 -1 12)", "termination": "2 O, with SrMnS2O4 at 1.20 Å beneath it as cut"}, "method": {"name": "r²SCAN+U (U = 1.7 eV on Mn) on a slab", "program": "dft"}, "notes": ["The cut isn't flat, but goes round some atoms.", "The cut breaks 11.8 Sr–O (2.82 to 2.83 Å) and 5.9 Mn–O (2.19 Å) bonds per nm², for the two new faces together.", "With a U, the d or f electrons at a face may have several states, and no other was sought.", "The slab is bare and stoichiometric. A learned potential (PET-OMat) chose its cut and starting positions, from which r²SCAN+U relaxed it, with its middle held.", "The remaining notes are on the crystal's structure and ground state.", "In our tests on oxides of divalent Mn or Ni, the gap in r²SCAN with a U was mostly too narrow, by up to 1.8 eV.", "r²SCAN+U can choose the wrong magnetic order, or give one to a crystal that really has none."], "caution": "Some of these results are doubtful; see the notes after them.", "values": {"surface_energy_J_per_m2": null, "ionisation_energy_eV": null, "electron_affinity_eV": null}, "structure": {"cell": {"a": 4.851, "c": 21.482}, "sites": [["Sr", "3a", 0, 0, 0], ["Mn", "3b", 0, 0, 0.5], ["S", "6c", 0, 0, 0.2498], ["O", "6c", 0, 0, 0.3188], ["O", "18f", 0.0045, 0.2923, 0.7716]], "relaxed_in": "r²SCAN+U (U = 1.7 eV on Mn)", "starting_structure": "a calculated one from the Alexandria database", "slab": {"atoms": 144, "thickness_A": 17.3, "surface_cell": {"a": 8.4, "b": 12.38, "gamma": 76.9}}}, "ground_state": {"method": "r²SCAN+U", "program": "dft", "energy_above_hull_meV_per_atom": 23, "magnetic_order": "ferromagnetic", "kind_of_order_is_decided_in_this_method": false}, "notes_on_the_results": {"notes": ["More than 3.5 Å below the face, neighbouring atoms move 1.0 Å against each other as the slab relaxes, so it may no longer be a piece of this crystal. So its figures are unreliable, and none is given as a value.", "The remaining notes are on the crystal's structure and ground state.", "The magnetic order is undecided, since the lowest states are too close to rank with confidence.", "The gap depends on the order: in r²SCAN+U and on the same k-points, another state, with opposed spins and no net moment, has a gap that is 0.19 eV wider."], "on_the_method": {"known_error": "None applies, since it gives no value."}}, "run_times": {"this_property": ["The learned potential PET-OMat, first guess at the structure, which DFT may not use (12 atoms): 7 s on 4 vCPUs (AMD EPYC).", "The learned potential PET-OMat, screening and relaxations of candidate slabs, 3 runs (at most 96 atoms): from 2.7 min (1 face) to 9.8 min (14 faces) on 16 vCPUs (AMD EPYC), summing to 15 min.", "r²SCAN+U relaxation in a fixed cell, 6 runs (spin-polarised, cell with vacuum): from 64 s (48 atoms, 8 k-points, 6 steps) to 3.7 min (144 atoms, 4 k-points, 9 steps) on 16 vCPUs (AMD EPYC), summing to 12 min.", "r²SCAN+U single point, 10 runs (spin-polarised): from 12 s (24 atoms, 54 k-points) to 3.8 min (144 atoms, 6 k-points, cell with vacuum) on 16 vCPUs (AMD EPYC), summing to 12 min.", "r²SCAN+U single point (12 atoms, 120 k-points, spin-polarised): 26 s on 4 vCPUs (AMD EPYC).", "r²SCAN+U single point with band energies, 3 runs (spin-polarised, cell with vacuum): from 2.3 min (72 atoms, 15 k-points, bands at 22 k-points) to 6.7 min (144 atoms, 6 k-points, bands at 17 k-points) on 16 vCPUs (AMD EPYC), summing to 14 min.", "r²SCAN+U single point with band energies, 2 runs (12 atoms, bands at 1 k-point, spin-polarised): 7 s (49 k-points) and 8 s (32 k-points) on 4 vCPUs (AMD EPYC).", "HSE06 single point (12 atoms, 32 k-points, spin-polarised): 16 s on 16 vCPUs (AMD EPYC).", "HSE06 single point, 2 runs (spin-polarised, cell with vacuum): 2.5 min (48 atoms, 6 k-points) and 3.1 min (72 atoms, 4 k-points) on 16 vCPUs (AMD EPYC).", "Together these used 16 vCPU-hours.", "These runs were for 3 cuts of its faces together."]}}